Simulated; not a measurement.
{"formula": "MgZn3O4", "space_group": "Pmn2_1", "property": "quasiparticle band gap", "method": {"name": "G₀W₀ from r²SCAN with the DFT code's correction for the incomplete basis and the self-energy's off-diagonal terms, without phonons or spin–orbit coupling, but for the values that name the coupling", "program": "The DFT code, with the basis correction and the off-diagonal terms from", "known_error": "In our tests on 8 compounds of Zn, G₀W₀ from r²SCAN with the basis correction and the self-energy's diagonal alone missed 4 measured band gaps by 0.3 eV on average (by 11% in the median) and by 0.6 at worst, and was too wide in 3 and too narrow in 1. It lay from 0.13 eV below to 1.20 eV above the 4 measured optical gaps, which excitons can lower, and differed from them by 18% in the median. Spin–orbit coupling was included in those tests. This record also has the off-diagonal terms, which usually narrow the gaps of Zn's oxides. With them and with spin–orbit coupling, in 3 compounds of Zn, G₀W₀ from r²SCAN missed 3 measured band gaps by 0.2 eV on average (by 9% in the median) and by 0.3 at worst, and was too wide in 2 and too narrow in 1."}, "notes": ["For the gap with spin–orbit coupling, each band edge is moved as the coupling moves it in r²SCAN.", "Excitons absorb light below this gap: by some tens of meV in a covalent semiconductor, by up to several tenths of an eV in an oxide, and by 1 to 4 eV where molecular ions or separate groups, such as NO₂⁻ or VO₄³⁻, hold them."], "structure": {"cell": {"a": 6.486, "b": 5.617, "c": 5.187}, "sites": [["Mg", "2a", 0, 0.1659, 0], ["Zn", "2a", 0, 0.8307, 0.4997], ["Zn", "4b", 0.2499, 0.3342, 0.5], ["O", "2a", 0, 0.1657, 0.6195], ["O", "2a", 0, 0.8339, 0.1175], ["O", "4b", 0.2487, 0.3326, 0.1178]], "relaxed_in": "r²SCAN", "starting_structure": "a calculated one from the Alexandria database"}, "values": {"band_gap_eV": 4.05, "gap_type": "direct", "valence_top_at": "Γ", "conduction_bottom_at": "Γ", "least_direct_gap_eV": 4.05, "numerical_error_eV": 0.27, "quasiparticle_weight_at_valence_top": 0.76, "quasiparticle_weight_at_conduction_bottom": 0.83, "gap_between_the_same_states_in_r²SCAN_eV": 1.95, "gap_between_the_same_states_with_bare_exchange_eV": 11.9, "band_gap_with_spin_orbit_eV": 4.04, "least_direct_gap_with_spin_orbit_eV": 4.04}, "measured": ["Measured on MgZn3O4 (alloy, P63mc): band gap 3.83 eV (film, optical absorption).", "Measured on Mg0.25Zn0.75O (alloy, wurtzite, P63mc): band gap 3.8 eV (film, 300 K, optical absorption)."], "ground_state": {"method": "r²SCAN", "program": "dft", "energy_above_hull_meV_per_atom": 24, "band_gap_eV": 1.95, "magnetic_order": "none"}, "notes_on_the_results": {"notes": ["On 32 k-points, with the screening and the empty bands cut off at 100 eV, G₀W₀'s gap is an unconverged 3.46 eV between the two states that form the edges with the basis correction, but before the bands mix. Extrapolating the mesh, from 16 and 32 points, changes that by +0.05 eV. The DFT code's own correction for the incomplete basis, taken from two further runs on that finer mesh, one without it and one with it and with the program's own choice of bands and screening cutoff, changes it by +0.65 eV. The self-energy's off-diagonal terms, which let the bands mix, are from one more run on that mesh, and change the gap by −0.11 eV. The numerical error is about ±0.27 eV, mostly from the basis. The basis's share of that error isn't measured for this crystal, but is taken as 40% of the correction, and at least 0.25 eV. That of the mixing isn't estimated, and is left out.", "G₀W₀ more than doubles r²SCAN's gap, so it depends more than usual on that start. In our tests on 14 such crystals (with an extrapolated basis), a start from HSE06 gave 0.1 to 1.3 eV more, with a median of 0.45.", "Where r²SCAN mixes Zn's filled 3d levels into the valence top, the off-diagonal terms can undo part of that and raise the top, though no second code has checked by how much.", "The weights Z, the gaps between the same states and any remark on the bands' order are for the states before they mix.", "The compact d levels of Zn converge very slowly with the basis in GW, so where they form a band edge, the gap rests on the DFT code's correction for that basis, and may be off by a few tenths of an eV. Its accuracy isn't established for Zn, where the error may be larger.", "Spin–orbit coupling changes r²SCAN's gap by under 0.02 eV.", "The quasiparticle equation is linearised, but for the off-diagonal terms' effect, which is the difference between its roots with and without them. The weights Z are from the runs without the basis correction.", "The DFT code gives the quasiparticle levels and their correction for the basis, and our own scripts extrapolate them in k-points and interpolate them onto a denser mesh of k-points."]}, "run_times": {"this_property": ["G₀W₀@r²SCAN quasiparticle energies with their ground state, 2 runs (16 atoms, 499 bands, 100 eV screening cutoff): 40 s (16 k-points) and 92 s (32 k-points) on 4 vCPUs (AMD EPYC).", "G₀W₀@r²SCAN quasiparticle energies without the basis correction, with their ground state (16 atoms, 32 k-points, 499 bands, 100 eV screening cutoff): 64 s on 4 vCPUs (Intel Xeon).", "G₀W₀@r²SCAN quasiparticle energies with the basis correction, with their ground state (16 atoms, 32 k-points, 332 bands, 101 eV screening cutoff): 72 s on 4 vCPUs (Intel Xeon).", "G₀W₀@r²SCAN quasiparticle energies with the basis correction and off-diagonal terms, with their ground state (16 atoms, 32 k-points, 332 bands, 101 eV screening cutoff): 2.7 min on 4 vCPUs (Intel Xeon).", "r²SCAN+SOC single point with band energies (16 atoms, 48 k-points, with a search for the band edges over many further k-points): 21 s on 16 vCPUs (AMD EPYC).", "Together these used 34 vCPU-minutes."]}}